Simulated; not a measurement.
{"material": "amorphous Ti₃₁Zr₂₈Hf₂₆La₁₅ oxide", "family": "amorphous high-κ oxides", "design": {"base": "Hf", "second": "La", "second_percent": 15, "third": "Zr", "third_percent": 28, "fourth": "Ti", "fourth_percent": 31, "nitrogen": 0}, "nominal_atomic_percent": {"Hf": 8.89, "La": 5.13, "O": 65.81, "Ti": 10.6, "Zr": 9.57}, "method": "The learned potential PET-MAD-S 1.6 cooled 6 melts of about 100 atoms (starting temperature 3800 to 4500 K) at 84 to 99 K/ps, with its pressure corrected to DFT's, to 45% of their starting temperature, and then to 300 K in a few ps. r²SCAN+rVV10 then relaxed each glass's atoms and volume at 0 K. Springs kept the hot anions from pairing. So fast a quench leaves more disorder than a real glass has, and the composition may really crystallise or unmix. VASP then calculated the cells in r²SCAN+rVV10 at one k-point, without spin. A cell counts as relaxed if no force is over 0.15 eV/Å. A learned potential proposes how the ions follow a strain or a field, and directions in which it slides are pinned. That can leave one cell's modulus a fifth too high. The moduli are Voigt's averages, an upper bound. Neighbours are counted within 1.32 times the cation's usual distance to its three nearest anions, and their means are over the cations. The mean bond length averages each kind of bond's median. The formation energy is from the elements' crystals and molecules, whose runs had their own cutoff and k-meshes, with no correction. The electrons' responses are plain r²SCAN's. The spectrum is of independent electrons on a finer mesh, with the empty bands raised by HSE06's shift. Tauc's line is fitted where α is 30,000 to 200,000 per cm, and no gap is given where it ends well below the cells' lowest transitions. The index is at 633 nm, from ε∞ in a finite field, with that spectrum's dispersion.", "check_against_measurements": {"summary": "Against measurements on dense films and bulk glasses of oxides and oxynitrides, this method's mean error, and its root-mean-square error in a change, were: density 1% low and 5% (45 cases); Young's modulus 18% low and 21% (29 cases); index 1% high and 3% (34 cases); dielectric constant κ 3% low and 37% (76 cases); Tauc gap 13% low and 23% (31 cases, and 1 with no value). Over amorphous materials of all sorts, they were 1% high and 2% for 50 bond lengths, and 1% high and 13% for 53 coordination numbers. No formation energy or thermal conductivity was compared.", "properties": {"density": {"bar": "met", "least_change_taken_as_resolved": "12%"}, "Young's modulus": {"bar": "missed, with an error in a change of 21% (23% among films), against a bar of 11% and 64% for predicting no change", "least_change_taken_as_resolved": "26%"}, "refractive index": {"bar": "missed, with an error in a change of 4.1% among films, against a bar of 3.5% and 19% for predicting no change", "least_change_taken_as_resolved": "7%"}, "dielectric constant κ": {"bar": "missed, with an error in a change of 37% (45% among films), against a bar of 15% and 90% for predicting no change", "least_change_taken_as_resolved": "57%"}, "Tauc gap": {"bar": "missed, with an error in a change of 23%, against a bar of 9% and 39% for predicting no change", "least_change_taken_as_resolved": "26%"}, "mean bond length": {"bar": "missed, with an error in a change of 2.7% among films, against a bar of 2% and 22% for predicting no change", "least_change_taken_as_resolved": "4%"}, "mean coordination number": {"bar": "missed, with an error in a change of 13% (15% among films), against a bar of 10% and 69% for predicting no change", "least_change_taken_as_resolved": "17%"}}}, "density_g_per_cm3": {"mean": 6.154, "standard_error": 0.045, "cells": 6}, "youngs_modulus_gpa": {"mean": 112.954, "standard_error": 4.817, "cells": 6}, "refractive_index": {"mean": 2.184, "standard_error": 0.008, "cells": 4}, "static_dielectric_constant": {"mean": 26.112, "standard_error": 1.971, "cells": 4}, "tauc_gap_ev": {"mean": 4.53, "standard_error": 0.046, "cells": 4}, "mean_coordination": {"mean": 6.301, "standard_error": 0.037, "cells": 6}, "mean_bond_length_angstrom": {"mean": 2.134, "standard_error": 0.007, "cells": 6}, "formation_energy_ev_per_atom": {"mean": -3.597, "standard_error": 0.009, "cells": 6}, "reuss_lower_bound_on_youngs_modulus_gpa": 94.662, "neighbours": {"Hf": {"O": {"number": 6.352, "median_distance_angstrom": 2.108}}, "La": {"O": {"number": 7.667, "median_distance_angstrom": 2.508}}, "O": {"Hf": {"number": 0.864, "median_distance_angstrom": 2.108}, "La": {"number": 0.579, "median_distance_angstrom": 2.508}, "Ti": {"number": 0.884, "median_distance_angstrom": 1.926}, "Zr": {"number": 0.942, "median_distance_angstrom": 2.123}}, "Ti": {"O": {"number": 5.484, "median_distance_angstrom": 1.926}}, "Zr": {"O": {"number": 6.448, "median_distance_angstrom": 2.123}}}, "spectrum": {"note": "Near and below the gap it includes the defect states that so fast a quench leaves.", "photon_energy_ev": [3.5, 4.0, 4.5, 5.0, 5.5, 6.0, 6.5, 7.0, 7.5], "epsilon_2": [0.0, 0.0, 0.037, 0.66, 2.235, 3.136, 3.642, 4.379, 5.131]}, "notes_on_the_results": {"remarks": ["HSE06's highest filled and lowest empty levels at Γ, which may be a defect's, lie 4.62, 4.22, 4.51, 4.20 eV apart in the cells. It puts the six levels on each side of the gap 1.21 eV further apart, on average, than r²SCAN does.", "Tauc's line is fitted to the cells' mean r²SCAN spectrum of independent electrons, raised by that much, where α is 30,000 to 200,000 cm⁻¹. α first reaches 10,000 cm⁻¹ at 4.70 eV and 100,000 cm⁻¹ at 5.15 eV.", "The cells' own indices are 2.177, 2.188, 2.204, 2.168, and those cells' mean density is 6.179 g/cm³."]}, "run_times": ["melt and quench on the learned potential PET-MAD-S 1.6 (with VASP's single points, to correct its pressure), 6 runs (97 to 102 atoms): 6,197 to 8,776 s each on 4 vCPUs (AMD EPYC, Intel Xeon).", "r²SCAN+rVV10 relaxation in VASP, 6 runs (97 to 102 atoms): 475 to 2,487 s each on 16 vCPUs (AMD EPYC, Intel Xeon).", "r²SCAN response to a field in VASP, 4 runs (97 to 102 atoms): 2,515 to 4,021 s each on 16 vCPUs (AMD EPYC, Intel Xeon).", "r²SCAN+rVV10 force constants in VASP, 4 runs (97 to 102 atoms): 973 to 1,687 s each on 16 vCPUs (AMD EPYC).", "r²SCAN+rVV10 elastic constants in VASP, 6 runs (97 to 102 atoms): 878 to 4,073 s each on 16 vCPUs (AMD EPYC, Intel Xeon).", "HSE06 levels in VASP, 4 runs (97 to 102 atoms): 390 to 550 s each on 16 vCPUs (AMD EPYC, Intel Xeon).", "r²SCAN optical spectrum in VASP, 4 runs (97 to 102 atoms): 934 to 1,312 s each on 16 vCPUs (AMD EPYC, Intel Xeon)."]}